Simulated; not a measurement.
{"formula": "CuInTeS", "space_group": "I2_12_12_1", "property": "spin–orbit splittings at the band edges", "method": {"name": "r²SCAN with spin–orbit coupling", "program": "dft", "known_error": "In our tests on 11 semiconductors with no atom heavier than tellurium, r²SCAN's split-off energies were typically 5% under the measured ones (in Carrier and Wei, arXiv:cond-mat/0403409), while its gaps are usually too narrow, and its spin splittings have had only one test against measurement (Sakano et al., arXiv:1205.3005)."}, "notes": ["The bands, and so the gap, were made self-consistent with spin–orbit coupling, with no atom moved.", "The remaining notes are on the crystal's structure and ground state.", "The ground state's two gaps alone don't show whether spin–orbit coupling has inverted the bands.", "r²SCAN+rVV10 puts Cu's and Ag's filled d levels too high, so such a compound's gap is typically 0.6 to 1.1 eV too narrow, and can close."], "caution": "Some of these results are doubtful; see the notes after them.", "values": {"r²SCAN_gap_without_the_coupling_eV": 0.24, "r²SCAN_gap_with_the_coupling_eV": 0.15, "valence_top_at": "Γ", "conduction_bottom_at": "Γ", "valence_split_off_energy_eV": 0.25, "valence_spin_splitting_meV": 0, "valence_spin_splitting_coefficient_α_eV_Å": 0.28, "conduction_spin_splitting_meV": 0, "conduction_spin_splitting_coefficient_α_eV_Å": 0.36}, "structure": {"cell": {"a": 5.834, "b": 5.889, "c": 11.711}, "sites": [["Cu", "4c", 0, 0.25, 0.1512], ["In", "4c", 0, 0.25, 0.6344], ["Te", "4b", 0.25, 0.4557, 0], ["S", "4a", 0.2295, 0, 0.25]], "relaxed_in": "r²SCAN+rVV10", "starting_structure": "a calculated one, made by putting other elements into a structure from the Materials Project or the Crystallography Open Database and relaxing it with the learned potential PET-OMat"}, "ground_state": {"method": "r²SCAN+rVV10", "program": "dft", "energy_above_hull_meV_per_atom": 47, "magnetic_order": "none"}, "notes_on_the_results": {"notes": ["In so narrow a gap the coupling may have inverted the bands, which this calculation doesn't check.", "r²SCAN's gap with the coupling, 0.15 eV, is well under HSE06's with spin–orbit coupling, 0.68, which can make the spin splittings many times too large.", "Without the coupling, the valence edge at Γ has three levels within 59 meV. With it, the second pair of levels there lies 78 meV lower than the first, and the third 297 meV lower. That fits one threefold level which the crystal field has split, with a split-off energy of 254 meV, though the levels' orbitals weren't examined.", "Without the coupling, the conduction edge isn't a threefold level that lies clear of the other bands, so it gets no split-off energy.", "Spins at the valence edge: the band's two branches lie within 1 meV of each other. Near Γ they part by 2αk, with a linear coefficient α of 0.28 eV Å along [1 0 0], 0.17 along [0 1 0], and 0.09 at right angles to both. The spins point towards the point or away from it, in a radial pattern. Their component along any one axis makes up at most 46% of their squared length, with each direction of k weighted by its splitting squared. Rashba's pattern makes up 0% of the spins' squared length, with the same weights.", "Spins at the conduction edge: the band's two branches lie within 1 meV of each other. Near Γ they part by 2αk, with a linear coefficient α of 0.36 eV Å along [1 0 0], 0.29 along [0 0 1], and 0.06 at right angles to both. The spins turn the opposite way to k as k goes round the point, in Dresselhaus's pattern. Their component along any one axis makes up at most 60% of their squared length, with each direction of k weighted by its splitting squared. Rashba's pattern makes up 0% of the spins' squared length, with the same weights."]}, "run_times": {"this_property": ["r²SCAN single point, 2 runs (8 atoms): 9 s (48 k-points) and 22 s (200 k-points) on 4 vCPUs (Intel Xeon).", "r²SCAN single point with band energies, 2 runs (8 atoms, 128 k-points): 9 s (bands at 4 k-points) and 43 s (bands at 115 k-points) on 4 vCPUs (Intel Xeon).", "r²SCAN+SOC single point with band energies (8 atoms, 75 k-points, with a search for the band edges over many further k-points): 35 s on 16 vCPUs (AMD EPYC).", "Together these used 15 vCPU-minutes."]}}